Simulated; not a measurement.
{"formula": "CdZn4Se5", "space_group": "R3m", "property": "point defect", "of": {"defect": "Se on Zn's site", "site": ["Zn", "3a", 0, 0, 0.7998]}, "method": {"name": "HSE06 supercell at one k-point, with the atoms held where r²SCAN left them after a search in PBEsol, and corrected for its size", "program": "VASP 6.6.1, with our DFT code for the band gap and the permittivities, and pydefect 0.10.1 for the correction"}, "notes": ["Only the nearest neighbours are listed, so longer bonds may be left out.", "The remaining notes are on the crystal's structure and ground state.", "The gap in r²SCAN is typically 20 to 30% too narrow, by our tests."], "caution": "Some of these results are doubtful; see the notes after them.", "structure": {"cell": {"a": 4.061, "c": 50.14}, "sites": [["Cd", "3a", 0, 0, 0], ["Zn", "3a", 0, 0, 0.1979], ["Zn", "3a", 0, 0, 0.4018], ["Zn", "3a", 0, 0, 0.5958], ["Zn", "3a", 0, 0, 0.7998], ["Se", "3a", 0, 0, 0.0526], ["Se", "3a", 0, 0, 0.2468], ["Se", "3a", 0, 0, 0.4507], ["Se", "3a", 0, 0, 0.6445], ["Se", "3a", 0, 0, 0.8487]], "relaxed_in": "r²SCAN", "starting_structure": "a calculated one from the Alexandria database"}, "values": {"host_band_gap_eV": 1.91, "stable_charges": [1, 0, -2], "further_charges_may_be_stable": true, "transition_levels": [{"charges": "+1/0", "above_valence_band_eV": 0.28, "below_conduction_band_eV": 1.63}, {"charges": "0/-2", "above_valence_band_eV": 1.65, "below_conduction_band_eV": 0.26}]}, "ground_state": {"method": "r²SCAN", "program": "our DFT code", "energy_above_hull_meV_per_atom": 17, "magnetic_order": "none"}, "notes_on_the_results": {"notes": ["Charges from +4 to −2 were calculated, in a supercell of 70 atoms whose images lie 10.7 Å apart. There, at one mean-value k-point, away from Γ, VASP relaxed 29 defect structures with PBEsol, and then, with r²SCAN, the best at each charge that the defect held. A relaxation stops, often at its first step in the second functional, once it is predicted to gain under 4 meV more in the first or 8 meV in the second, and that gain is counted. One that runs out of steps may have up to 50 meV left. The size correction (after Kumagai and Oba) uses a static permittivity of 9.6 to 9.8 by axis. Of three sites it is on the one that is lowest at a charge of +4, by 0.18 and 0.36 eV in PBEsol. Its other charges were started only there, and on another site its levels may differ. Of the four sites that Zn has, only three were calculated.", "VASP then ran HSE06 on five of the defect's structures and on the perfect cell, with the atoms held. Those are the states that were stable in r²SCAN or might become so, and the hybrid hasn't tested any other charge. The valence-band top is the perfect cell's highest level, moved by r²SCAN's step from its k-point to the true top, and the gap of 1.9 eV is HSE06's by our DFT code.", "As the Fermi level rises through the gap, the defect's charge goes from +1 to 0, then −2. (+1/0) lies 0.28 eV above the valence-band top and 1.63 eV below the conduction-band bottom. (0/−2) lies 1.65 eV above the valence-band top and 0.26 eV below the conduction-band bottom. It takes more than one electron at once, but there the charge −1 lies 0.01 eV higher, so near that a negative U isn't shown.", "Counting from the valence-band top, the study from r²SCAN's energies, in the same gap, has (+1/0) at 0.32 eV; (0/−2) at 1.57 eV.", "At a charge of +1, with one unpaired electron and 79% of the atoms' spin on two Se, it has 4 Se at 2.53 to 3.08 Å, where Zn had 4 Se at 2.47 Å, and lies 0.5 Å off the site. At a charge of 0, it has 3 Se at 2.54 to 2.59 Å, where Zn had 4 Se at 2.47 Å (of which 1 Se is now 3.36 Å away), and lies 0.9 Å off the site. At a charge of −2, it has 2 Se at 2.47 to 2.80 Å and 2 Zn at 2.54 to 2.57 Å, where Zn had 4 Se at 2.47 Å (of which 2 Se are now 3.53 Å away), and lies 1.6 Å off the site, and one Se atom has moved 1.1 Å away from the defect's site.", "That near the conduction-band bottom, and at so high a charge, (0/−2) may not lie in the gap at all, given the error of the correction for the cell's size.", "The remaining notes are on the crystal's structure and ground state.", "Another structure of this formula, one from the Materials Project in space group I-4m2, lies 8 meV per atom below the crystal."], "on_the_method": {"known_error": "This sort of defect wasn't checked systematically, but donors' levels deeper than 0.1 eV were 0.3 eV from measured ones on average, and anion vacancies' 0.5 eV."}}, "run_times": {"this_property": ["Our DFT code, r²SCAN single point (10 atoms, 49 k-points): 9 s on 4 vCPUs (AMD EPYC).", "Our DFT code, HSE06 single point (10 atoms, 100 k-points): 84 s on 16 vCPUs (AMD EPYC).", "Our DFT code, r²SCAN single point with band energies (10 atoms, 100 k-points, bands at 4 k-points): 11 s on 4 vCPUs (AMD EPYC).", "Our DFT code, r²SCAN DFPT Γ-point phonons, permittivity and Born charges with their ground state (10 atoms, 121 k-points, further k-points of its own for the field's response): 79 s on 16 vCPUs (AMD EPYC).", "pydefect, finite-size charge corrections, 31 runs: 2 to 5 s each on 4 vCPUs (AMD EPYC), summing to 74 s.", "Its runs, timed or not, include those on the perfect crystal, and the semilocal search for the defect's structures."]}}